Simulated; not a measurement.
{"formula": "VO2", "space_group": "Imm2", "property": "effective masses", "method": {"name": "r²SCAN+U without spin–orbit coupling or phonons, as the bare bands' conductivity masses, averaged over each edge's carriers at 300 K", "program": "The DFT code and BoltzTraP2 26.3.1"}, "notes": ["A carrier's mass is the harmonic mean over directions.", "The distance to the next band is the least at one k-point, among the states within 0.1 eV of the edge.", "The masses are averaged over magnetic domains.", "The moments are held in their order, which a real crystal may have lost at 300 K. Another order, even of nearly the same energy, can halve or double a heavy mass.", "These masses can depend strongly on the U, and with the same U two codes differed by a quarter in one of our tests. Real carriers in such a crystal may hop as small polarons, which are left out.", "The remaining notes are on the crystal's structure and ground state.", "r²SCAN+U can choose the wrong magnetic order, or give one to a crystal that really has none.", "A U can give moments to a compound with one d electron that really has none, as it does the metal SrVO₃, and VO₂, whose ions really pair.", "With a U, an order of the d orbitals can distort a crystal far more than it really does."], "caution": "Some of these results are doubtful; see the notes after them.", "structure": {"cell": {"a": 3.789, "b": 8.419, "c": 8.45}, "sites": [["V", "2a", 0, 0, 0], ["V", "2a", 0, 0, 0.4049], ["V", "4d", 0, 0.2954, 0.7015], ["O", "2b", 0, 0.5, 0.5465], ["O", "2b", 0, 0.5, 0.848], ["O", "4d", 0, 0.1523, 0.1945], ["O", "4d", 0, 0.1556, 0.5311], ["O", "4d", 0, 0.1598, 0.8472]], "relaxed_in": "r²SCAN+U (U = 1 eV on V)", "starting_structure": "a calculated one from the Materials Project"}, "values": {"electron_mass_mₑ": 4.6, "electron_masses_by_direction_mₑ": {"along a": 2.0, "along b": 8.3, "along c": 33}, "electron_density_of_states_mass_mₑ": 8.6, "effective_density_of_conduction_states_at_300_K_per_cm3": 6.3e+20, "distance_to_the_next_conduction_band_of_its_spin_eV": 0.15, "hole_mass_mₑ": 7.5, "hole_masses_by_direction_mₑ": {"along a": 3.4, "along b": 18, "along c": 21}, "hole_density_of_states_mass_mₑ": 11, "effective_density_of_valence_states_at_300_K_per_cm3": 8.8e+20, "distance_to_the_next_valence_band_of_its_spin_eV": 0.0}, "ground_state": {"method": "r²SCAN+U", "program": "dft", "energy_above_hull_meV_per_atom": 29, "magnetic_order": "antiferromagnetic"}, "notes_on_the_results": {"notes": ["The gap of these bands, 0.87 eV, is well under HSE06's, 1.68, but HSE06 can overstate the gaps of such compounds, so either may be the nearer.", "The magnetic cell is twice as large as the crystal's primitive cell. That folds the bands, so the next band can be the same one, brought from another wavevector.", "The remaining notes are on the crystal's structure and ground state.", "The crystal's relaxation began in space group I4/mmm with 12 atoms in the primitive cell, and didn't keep that symmetry.", "The crystal lies 29 meV per atom above another structure of this formula, one from our own calculations in space group P2_1/c.", "Another structure of this formula, a measured one (COD 3000344) in space group P2_1/c, lies 20 meV per atom below the crystal."], "on_the_method": {"known_error": "We have no test on magnets or on bands as narrow as its electrons' and holes', whose masses depend strongly on the functional and the U, and whose real carriers often hop as small polarons."}}, "run_times": {"this_property": ["r²SCAN+U single point with band energies, 6 runs (24 atoms, 180 k-points, spin-polarised): from 34 s (bands at 2 k-points) to 2.6 min (bands at 298 k-points) on 16 vCPUs (AMD EPYC), summing to 10 min.", "BoltzTraP2, band interpolation and Boltzmann transport (24 atoms, 16 bands, 453 irreducible k-points): 8 s on 4 vCPUs (Intel Xeon).", "Together these used 2.7 vCPU-hours."]}}